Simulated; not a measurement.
{"formula": "CaMg4Cu2", "space_group": "P4_2/mnm", "property": "electric field gradients and quadrupole couplings", "method": {"name": "r²SCAN", "program": "dft", "known_error": "In our tests on 74 crystals, 83 quadrupole couplings of various elements lay typically 10% from the measured ones, and within 25% four times in five, though small ones can be far off."}, "notes": ["The gradients are for atoms at rest. Vzz is the tensor's principal value of largest size. A coupling is the size of eQVzz/h, for the isotope's tabulated quadrupole moment Q (Stone, IAEA, INDC(NDS)-0833, 2021)."], "caution": "Some of these results are doubtful; see the notes after them.", "structure": {"cell": {"a": 8.264, "c": 4.291}, "sites": [["Ca", "2a", 0, 0, 0], ["Mg", "8i", 0.1654, 0.5867, 0], ["Cu", "4f", 0.2776, 0.2776, 0]], "relaxed_in": "r²SCAN", "starting_structure": "a calculated one from the Alexandria database"}, "values": {"sites": {"Ca": {"Vzz_1e21_V_per_m2": null}, "Mg": {"Vzz_1e21_V_per_m2": 0.83, "asymmetry": 0.8, "isotope": "25Mg", "quadrupole_coupling_size_MHz": 3.97, "highest_NQR_line_MHz": 1.09}, "Cu": {"Vzz_1e21_V_per_m2": 1.39, "asymmetry": 0.25, "Vzz_axis": "at right angles to c", "isotope": "63Cu", "quadrupole_coupling_size_MHz": 7.39, "highest_NQR_line_MHz": 3.73}}}, "ground_state": {"method": "r²SCAN", "program": "dft", "energy_above_hull_meV_per_atom": 58, "magnetic_order": "none"}, "notes_on_the_results": {"notes": ["In 10²¹ V/m², Vzz comes out as +0.31 (asymmetry 0.92) at Ca. That isn't given as a value, since it changes much with the k-points.", "At Cu, a coarser mesh of k-points changes the gradient by 12%.", "By Löwdin's projections, Cu's d orbitals hold 9.86 electrons, and dxy + dx²−y² − (dxz + dyz)/2 − dz² is −0.01, with z along the axis of Vzz. These counts move charge from anions to cations, so they compare only between sites with like neighbours, and to about 0.03 electron. A positive imbalance makes Vzz more positive, but uneven p orbitals, which aren't counted, often outweigh it.", "At Mg, a coarser mesh of k-points may change the gradient by up to a quarter, or by 0.04 × 10²¹ V/m² where it is small.", "Where the asymmetry is near 1, Vzz's sign and axis say little."]}, "run_times": {"this_property": ["r²SCAN single point with electric field gradients (14 atoms, 648 k-points): 13 s on 16 vCPUs (AMD EPYC).", "r²SCAN single point with electric field gradients (14 atoms, 300 k-points): 23 s on 4 vCPUs (AMD EPYC).", "r²SCAN single point (14 atoms, 300 k-points): 31 s on 4 vCPUs (Intel Xeon).", "Together these used 7.1 vCPU-minutes."]}}